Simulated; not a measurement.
{"formula": "C17H17NO5", "space_group": "P-1", "property": "band gap", "method": {"name": "HSE06, without phonons or spin–orbit coupling, but for the values that name the coupling", "program": "dft", "known_error": "In our tests on crystals of molecules or rare-gas atoms, HSE06's gap was 2 to 4.6 eV narrower than our G₀W₀'s and 3.8 narrower than one measured band gap, though 0.3 above one edge of absorption."}, "notes": ["Coordinates of k are in the reciprocal axes of the conventional cell."], "values": {"band_gap_eV": 4.08, "gap_type": "indirect, but nearly direct", "valence_top_at": "zone-boundary point k = (0.5, 0, 0)", "conduction_bottom_at": "zone-boundary point k = (0, 0.5, 0.5)", "least_direct_gap_eV": 4.1, "least_direct_gap_at": "zone-boundary point k = (0, 0.5, 0)", "band_gap_with_spin_orbit_eV": 4.08}, "structure": {"cell": {"a": 7.807, "b": 9.692, "c": 10.501, "alpha": 71.18, "beta": 83.69, "gamma": 76.06}, "sites": [["C", "2i", -0.0081, 0.3241, 0.3497], ["C", "2i", 0.0254, 0.7057, 0.5141], ["C", "2i", 0.0812, 0.2915, 0.7038], ["C", "2i", 0.1047, 0.3155, 0.5581], ["C", "2i", 0.1415, 0.3755, 0.2745], ["C", "2i", 0.1821, 0.7634, 0.441], ["C", "2i", 0.1875, 0.8813, 0.8429], ["C", "2i", 0.2154, 0.2711, 0.9033], ["C", "2i", 0.2193, 0.7327, 0.923], ["C", "2i", 0.2474, 0.3667, 0.4865], ["C", "2i", 0.2681, 0.9714, 0.2844], ["C", "2i", 0.2849, 0.9221, 0.7227], ["C", "2i", 0.348, 0.6262, 0.8834], ["C", "2i", 0.401, 0.2151, 0.9518], ["C", "2i", 0.4143, 0.8156, 0.6838], ["C", "2i", 0.4176, 0.4514, 0.2787], ["C", "2i", 0.4475, 0.6667, 0.7641], ["H", "2i", 0.1049, 0.6926, 0.707], ["H", "2i", 0.0865, 0.9651, 0.8725], ["H", "2i", 0.133, 0.191, 0.9519], ["H", "2i", 0.1457, 0.6984, 0.0171], ["H", "2i", 0.1508, 0.3782, 0.9184], ["H", "2i", 0.2106, 0.0901, 0.2446], ["H", "2i", 0.2594, 0.0369, 0.6583], ["H", "2i", 0.2976, 0.9197, 0.2042], ["H", "2i", 0.3506, 0.3865, 0.5347], ["H", "2i", 0.3702, 0.511, 0.9471], ["H", "2i", 0.3881, 0.9523, 0.3374], ["H", "2i", 0.4025, 0.2092, 0.0571], ["H", "2i", 0.3668, 0.5439, 0.1909], ["H", "2i", 0.4556, 0.1046, 0.9411], ["H", "2i", 0.4864, 0.2889, 0.8939], ["H", "2i", 0.4894, 0.8487, 0.5899], ["H", "2i", 0.4747, 0.4943, 0.3444], ["O", "2i", 0.057, 0.7265, 0.2337], ["O", "2i", 0.135, 0.9081, 0.3747], ["O", "2i", 0.1691, 0.4009, 0.1526], ["O", "2i", 0.2272, 0.2908, 0.7595], ["O", "2i", 0.3314, 0.6886, 0.447], ["N", "2i", 0.2653, 0.3958, 0.3524]], "relaxed_in": "r²SCAN+rVV10", "starting_structure": "a measured one from the Crystallography Open Database"}, "ground_state": {"method": "r²SCAN+rVV10", "program": "dft", "energy_above_hull_meV_per_atom": 198, "band_gap_eV": 3.26, "magnetic_order": "none"}, "notes_on_the_results": {"notes": ["Spin–orbit coupling doesn't change the gap in r²SCAN on this structure, and so is taken not to change HSE06's.", "The remaining notes are on the crystal's structure and ground state.", "Its volume ends 7% smaller than in the measured structure from which it began. The calculation leaves out thermal and zero-point expansion."]}, "run_times": {"this_property": ["HSE06 single point with band energies (80 atoms, 8 k-points, bands at 4 k-points): 72 s on 32 vCPUs (Intel Xeon).", "r²SCAN single point, 2 runs (80 atoms): 10 s (18 k-points) and 64 s (60 k-points) on 16 vCPUs (Intel Xeon).", "r²SCAN single point with band energies, 2 runs (80 atoms, 18 k-points): 39 s (bands at 37 k-points) and 52 s (bands at 66 k-points) on 16 vCPUs (Intel Xeon).", "r²SCAN+SOC single point with band energies (80 atoms, 18 k-points, with a search for the band edges over many further k-points): 1.7 min on 16 vCPUs (Intel Xeon).", "Together these used 1.8 vCPU-hours.", "Of these, the runs added for a study of the band edges with spin–orbit coupling (methods run: r²SCAN, r²SCAN+SOC) used 71 vCPU-minutes.", "A calculation may also rest on runs that weren't added for it."]}}